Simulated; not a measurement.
{"formula": "K2BO2(OH)", "space_group": "Pnma", "property": "refractive index and optical absorption", "method": {"name": "r²SCAN by independent particles, moved to HSE06's gap, without excitons, local fields, phonons or spin–orbit coupling", "program": "dft", "known_error": "In our tests on 54 crystals with direct gaps over 1.2 eV, it missed the refractive index measured below the gap by 3% on average, while Abbe numbers were about a quarter too high, and absorption near the edge was often only half the measured."}, "notes": ["The remaining notes are on the crystal's structure and ground state.", "The gap in r²SCAN is typically 20 to 30% too narrow, by our tests."], "values": {"refractive_index_at_long_wavelengths": 1.52, "electronic_permittivity": 2.32, "refractive_index_at_589_nm": 1.53, "refractive_index_at_589_nm_by_polarisation": {"along a": 1.55, "along b": 1.5, "along c": 1.55}, "birefringence_at_long_wavelengths": 0.055, "birefringence_at_589_nm": 0.058, "abbe_number": 66, "onset_of_direct_absorption_at_1_per_μm_eV": 6.08, "onset_above_band_gap_eV": 0.78, "onset_of_direct_absorption_at_10_per_μm_eV": 8.22, "direct_absorption_at_589_nm_per_μm": 0, "efficiency_of_an_ideal_solar_cell_0.5_μm_thick_by_direct_absorption_percent": 0.0}, "structure": {"cell": {"a": 9.178, "b": 4.097, "c": 10.561}, "sites": [["K", "4c", 0.0643, 0.25, 0.1148], ["K", "4c", 0.1678, 0.25, 0.4428], ["H", "4c", 0.4267, 0.25, 0.7715], ["B", "4c", 0.1505, 0.25, 0.7509], ["O", "4c", 0.0175, 0.25, 0.675], ["O", "4c", 0.1379, 0.25, 0.8784], ["O", "4c", 0.2764, 0.25, 0.6841]], "relaxed_in": "r²SCAN", "starting_structure": "a guess, made by putting other elements into another crystal's structure, and relaxing or resizing it with learned potentials"}, "ground_state": {"method": "r²SCAN", "program": "dft", "energy_above_hull_meV_per_atom": 0, "magnetic_order": "none"}, "notes_on_the_results": {"notes": ["Every transition is moved up by 1.11 eV, which makes the least direct gap 5.30 eV, as in HSE06. That is also its band gap.", "The transition across r²SCAN's least direct gap, at Γ, is weak: its Kane energy 2|p|²/m is 0.02 eV, as a mean over polarisations (0.07 along a, 0.00 along b and 0.00 along c). The first transition at that point whose mean Kane energy is 1 eV or more lies 1.29 eV higher.", "Direct absorption that is under 1 per μm, but can still matter in a thick piece, begins at the least direct gap of 5.30 eV.", "Some polarisation reaches 1 per μm at 6.05 eV, and at 6.73 eV all of them do, a spread of 0.68 eV. By axis, it is first reached at 6.05 eV along a, 6.73 eV along b and 6.57 eV along c.", "Up to 12 eV, the mean ε₂, smoothed by 0.1 eV, has peaks of 2.0 at 9.0 eV, 1.9 at 9.5 eV, 2.3 at 10.3 eV and 2.2 at 11.1 eV.", "The onsets share the error of HSE06's gap. In our tests on crystals other than halides to which it gave 4 to 6 eV, HSE06 missed 14 measured band gaps by 0.4 eV on average, nearly always too narrow, and 28 edges of absorption by as much, either way."]}, "run_times": {"this_property": ["HSE06 single point with band energies (28 atoms, 12 k-points, bands at 4 k-points): 19 s on 16 vCPUs (AMD EPYC).", "r²SCAN single point with independent-particle optics (28 atoms, 40 k-points, 20-point k-mesh for the optics, 165 bands, k·p interpolation between the k-points): 68 s on 4 vCPUs (AMD EPYC).", "r²SCAN single point with independent-particle optics (28 atoms, 40 k-points, 1 k-point for the optics, 49 empty bands): 25 s on 4 vCPUs (AMD EPYC).", "Together these used 11 vCPU-minutes."]}}